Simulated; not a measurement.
{"material": "amorphous Ge₃₁As₂₆S₂₃Se₂₀", "family": "selector and phase-change alloys", "design": {"base": "As", "second": "Ge", "second_percent": 31, "third": "S", "third_percent": 23, "fourth": "Se", "fourth_percent": 20}, "nominal_atomic_percent": {"As": 26.0, "Ge": 31.0, "S": 23.0, "Se": 20.0}, "method": "One cell of this glass, which learned potentials quenched from the melt and DFT then relaxed. One cell's values scatter about the glass's. The melts were cooled under a load, which was chosen to bring six trial glasses near their measured densities. So fast a quench leaves more disorder than a real glass has, and the composition may really crystallise or unmix. VASP then calculated the cells in r²SCAN+rVV10 at one k-point, without spin. A cell counts as relaxed if no force is over 0.15 eV/Å. A learned potential proposes how the ions follow a strain or a field, and directions in which it slides are pinned. That can leave one cell's modulus a fifth too high. The moduli are Voigt's averages, an upper bound. Neighbours are counted within 0.4 Å of the sum of their covalent radii but not across four-membered rings, and their means are over the atoms. The mean bond length averages each kind of bond's median. The formation energy is from the elements' crystals and molecules, whose runs had their own cutoff and k-meshes, with no correction. The electrons' responses are plain r²SCAN's. The spectrum is of independent electrons on a finer mesh, with the empty bands raised by HSE06's shift. Tauc's line is fitted where α is 100,000 to 400,000 per cm. The index is at 1550 nm, from that spectrum alone. The index leaves out the defects' absorption, below the Tauc gap or under 0.25 eV in r²SCAN. A nearly gapless cell's index can be a fifth from the others'.", "check_against_measurements": {"summary": "Against measurements on chalcogenide films and glasses, this method's mean error, and its root-mean-square error in a change, were: density 3% low and 4% (32 cases, and 1 with no value); Young's modulus 14% low and 20% (32 cases); index 7% high and 11% (18 cases); dielectric constant κ 4% high and 24% (8 cases, and 2 with no value); Tauc gap 22% low and 29% (27 cases). Over amorphous materials of all sorts, they were 1% high and 2% for 50 bond lengths, and 1% high and 13% for 53 coordination numbers. Between like materials the Tauc gap did no better than predicting no change. There were too few cases to judge dielectric constant κ. No formation energy or thermal conductivity was compared.", "properties": {"density": {"bar": "met", "least_change_taken_as_resolved": "10%"}, "Young's modulus": {"bar": "missed, with an error in a change of 20%, against a bar of 13% and 44% for predicting no change", "least_change_taken_as_resolved": "22%"}, "refractive index": {"bar": "missed, with an error in a change of 11%, against a bar of 3.5% and 22% for predicting no change", "least_change_taken_as_resolved": "13%"}, "mean bond length": {"bar": "missed, with an error in a change of 2.7% among films, against a bar of 2% and 22% for predicting no change", "least_change_taken_as_resolved": "4%"}, "mean coordination number": {"bar": "missed, with an error in a change of 13% (15% among films), against a bar of 10% and 69% for predicting no change", "least_change_taken_as_resolved": "17%"}}, "failed": {"Tauc gap, between like materials": "an error in a change of 29%, against a bar of 9% and 24% for predicting no change"}}, "atoms_in_the_cell": {"As": 26, "Ge": 31, "S": 23, "Se": 20}, "density_g_per_cm3": 4.004, "youngs_modulus_gpa": 25.801, "mean_coordination": 2.88, "mean_bond_length_angstrom": 2.388, "formation_energy_ev_per_atom": -0.099, "bulk_modulus_gpa": 18.77, "shear_modulus_gpa": 10.151, "failures": [], "structure_from_the_learned_potential": {"cubic_cell_side_angstrom": 13.809, "positions_angstrom": {"As": [[0.606, 6.514, 0.911], [3.42, 0.157, 9.785], [0.393, 1.677, 12.533], [3.427, 13.476, 4.603], [7.082, 2.66, 0.834], [8.695, 9.228, 0.306], [4.815, 1.373, 3.518], [2.26, 5.268, 13.362], [10.38, 7.423, 0.075], [10.794, 2.489, 0.736], [5.392, 12.976, 6.084], [8.469, 2.163, 2.769], [6.616, 9.343, 7.296], [8.971, 3.585, 13.267], [0.149, 9.013, 3.448], [3.794, 11.983, 2.578], [0.942, 2.894, 10.483], [2.907, 13.388, 0.68], [0.925, 5.251, 11.213], [5.085, 12.965, 11.241], [8.511, 1.515, 6.163], [3.266, 6.766, 7.931], [7.534, 8.481, 12.01], [1.342, 7.408, 4.95], [9.552, 7.092, 11.545], [4.645, 0.885, 7.755]], "Ge": [[13.425, 4.527, 6.653], [6.204, 6.402, 12.596], [8.87, 5.648, 0.827], [10.602, 9.237, 11.044], [4.877, 0.548, 13.247], [8.747, 1.622, 11.055], [2.911, 9.865, 9.697], [6.348, 4.693, 10.53], [5.363, 4.75, 4.026], [5.353, 7.818, 8.719], [2.296, 6.515, 2.764], [0.796, 1.78, 6.244], [5.967, 8.377, 5.161], [3.536, 11.771, 12.689], [3.343, 2.492, 10.629], [13.04, 10.943, 12.363], [4.678, 10.793, 6.786], [7.117, 0.702, 4.173], [9.791, 7.72, 3.778], [7.798, 4.123, 3.918], [12.143, 0.661, 11.661], [7.063, 1.262, 8.154], [12.76, 10.412, 5.029], [13.321, 13.52, 3.796], [3.597, 8.753, 0.488], [11.86, 7.188, 6.537], [9.783, 12.451, 4.471], [12.783, 3.435, 13.483], [1.561, 10.822, 2.493], [9.413, 9.856, 6.933], [10.372, 12.909, 8.742]], "S": [[1.707, 4.025, 6.499], [9.076, 12.246, 6.6], [12.529, 5.895, 8.203], [5.163, 6.312, 5.606], [13.125, 6.207, 4.838], [4.99, 9.407, 10.303], [9.489, 5.402, 3.039], [12.483, 12.5, 10.681], [4.051, 7.911, 2.445], [7.852, 12.494, 3.375], [13.731, 12.31, 5.665], [8.348, 3.78, 6.054], [7.829, 3.048, 9.313], [7.049, 6.468, 9.211], [4.091, 9.662, 4.941], [6.669, 6.105, 0.999], [10.788, 10.539, 3.929], [9.744, 6.927, 6.034], [12.793, 9.12, 10.916], [2.777, 11.168, 7.911], [12.358, 2.699, 6.37], [1.879, 10.92, 11.379], [1.572, 9.644, 0.524]], "Se": [[4.824, 2.883, 5.394], [7.535, 8.695, 3.459], [4.212, 4.381, 9.381], [5.205, 10.302, 13.672], [10.096, 10.762, 12.855], [10.99, 1.941, 10.046], [12.459, 9.404, 7.176], [7.083, 0.349, 0.244], [9.4, 10.48, 9.373], [3.486, 4.464, 2.558], [3.65, 7.137, 12.511], [4.432, 2.83, 12.736], [13.512, 12.202, 1.835], [11.093, 0.53, 3.954], [0.805, 1.622, 3.679], [10.745, 0.302, 13.579], [12.483, 5.247, 11.996], [1.714, 7.881, 9.29], [7.985, 13.359, 9.575], [0.003, 4.301, 1.658]]}}, "structure_relaxed_by_dft": {"cubic_cell_side_angstrom": 13.929, "positions_angstrom": {"As": [[0.661, 6.515, 0.833], [3.564, 0.143, 9.84], [0.377, 1.609, 12.695], [3.456, 13.595, 4.612], [7.212, 2.655, 0.772], [8.736, 9.319, 0.327], [4.889, 1.372, 3.544], [2.392, 5.377, 13.388], [10.375, 7.472, 0.062], [10.99, 2.564, 0.905], [5.426, 13.062, 6.103], [8.547, 2.173, 2.742], [6.563, 9.373, 7.405], [9.19, 3.623, 13.448], [0.154, 9.107, 3.438], [3.863, 12.036, 2.617], [0.989, 2.823, 10.662], [3.024, 13.481, 0.683], [1.017, 5.231, 11.253], [5.19, 13.018, 11.314], [8.6, 1.476, 6.13], [3.236, 7.204, 7.828], [7.526, 8.552, 12.187], [1.409, 7.53, 4.904], [9.528, 7.166, 11.641], [4.758, 0.888, 7.788]], "Ge": [[13.589, 4.66, 6.686], [6.181, 6.45, 12.694], [8.877, 5.695, 0.839], [10.618, 9.294, 11.094], [5.009, 0.468, 13.348], [8.774, 1.709, 11.05], [2.863, 9.992, 9.789], [6.382, 4.62, 10.696], [5.41, 4.797, 4.062], [5.276, 7.828, 8.912], [2.337, 6.573, 2.714], [0.765, 1.871, 6.3], [5.99, 8.415, 5.232], [3.582, 11.88, 12.772], [3.438, 2.462, 10.774], [12.905, 11.03, 12.597], [4.678, 10.866, 6.831], [7.223, 0.68, 4.15], [9.894, 7.776, 3.804], [7.855, 4.129, 3.907], [12.16, 0.697, 11.853], [7.184, 1.261, 8.137], [12.922, 10.492, 5.071], [13.466, 13.625, 3.809], [3.601, 8.877, 0.495], [12.056, 7.337, 6.585], [9.898, 12.521, 4.547], [12.979, 3.439, 13.661], [1.579, 10.93, 2.523], [9.172, 9.885, 6.954], [10.363, 12.809, 8.723]], "S": [[1.736, 4.084, 6.553], [8.99, 12.296, 6.617], [12.73, 6.034, 8.253], [5.177, 6.351, 5.667], [13.281, 6.352, 4.865], [4.973, 9.562, 10.377], [9.536, 5.455, 3.042], [12.377, 12.602, 10.923], [4.11, 7.954, 2.418], [8.022, 12.61, 3.349], [0.078, 12.363, 5.61], [8.479, 3.75, 6.026], [7.931, 3.074, 9.228], [7.023, 6.541, 9.434], [4.171, 9.772, 4.928], [6.675, 6.035, 1.013], [10.96, 10.661, 3.931], [9.967, 6.929, 6.027], [12.812, 9.261, 11.032], [2.798, 11.287, 7.954], [12.482, 2.839, 6.428], [1.883, 11.106, 11.505], [1.577, 9.772, 0.538]], "Se": [[4.906, 2.863, 5.431], [7.61, 8.757, 3.566], [4.158, 4.407, 9.615], [5.242, 10.416, 13.833], [10.064, 10.866, 12.882], [11.092, 2.002, 10.205], [12.649, 9.539, 7.229], [7.236, 0.32, 0.206], [9.315, 10.493, 9.429], [3.459, 4.475, 2.655], [3.662, 7.35, 12.583], [4.408, 2.717, 12.948], [13.684, 12.358, 1.81], [11.249, 0.502, 4.183], [0.798, 1.641, 3.718], [10.889, 0.368, 13.872], [12.719, 5.255, 12.158], [1.683, 8.029, 9.456], [8.061, 13.488, 9.613], [0.132, 4.32, 1.704]]}}, "run_times": ["melt and quench on a learned NEP in LAMMPS, and an anneal on PET-MAD-S 1.6, 6 runs (100 atoms): 1,226 to 1,276 s each on 4 vCPUs (AMD EPYC).", "r²SCAN+rVV10 relaxation in VASP, 6 runs (100 atoms): 241 to 995 s each on 16 vCPUs (AMD EPYC, Intel Xeon).", "r²SCAN response to a field in VASP, 4 runs (100 atoms): 1,120 to 2,297 s each on 16 vCPUs (AMD EPYC, Intel Xeon).", "r²SCAN+rVV10 elastic constants in VASP, 6 runs (100 atoms): 672 to 1,538 s each on 16 vCPUs (AMD EPYC, Intel Xeon).", "HSE06 levels in VASP, 4 runs (100 atoms): 131 to 169 s each on 16 vCPUs (AMD EPYC, Intel Xeon).", "r²SCAN optical spectrum in VASP, 4 runs (100 atoms): 347 to 675 s each on 16 vCPUs (AMD EPYC, Intel Xeon).", "r²SCAN+rVV10 force constants in VASP, 3 runs (100 atoms): 363 to 948 s each on 16 vCPUs (AMD EPYC, Intel Xeon)."]}